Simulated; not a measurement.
{"material": "amorphous Zr₀.₉Sc₀.₁O₁.₁₉N₀.₅₁ on GaN", "family": "amorphous insulators on GaN and silicon carbide", "design": {"channel": "GaN", "host": "Zr", "guest": "Sc", "share": 0.1, "nitrogen": 0.3}, "what": "one periodic stack of amorphous Zr₀.₉Sc₀.₁O₁.₁₉N₀.₅₁ and GaN(0001), with two interfaces", "formula": "Ga120Sc4Zr36H18N142O54", "method": "Quenched from the melt with the learned potential PET-MAD, and partly relaxed in r²SCAN with the channel's inner planes held. The barriers use this stack's line-up, HSE06 edges for the channel, and dielectric-dependent PBE0 edges for the vibrating glass. The channel is two mirrored halves, whose backs are capped with hydrogen and face each other across a gap.", "check_against_measurements": {"summary": "Barriers for holes were compared with 18 photoemission values from three groups, mostly of simple oxides on GaN. A change of insulator within one group's values was 0.63 eV off, against 1.03 eV for predicting no change, but among the metal oxides alone it was hardly better than predicting no change. Barriers for electrons failed the same check (1.6 eV off, no better than no change), and oxynitrides, the interface's own dipole and the other properties are unchecked.", "properties": {"barrier for holes": {"bar": "missed, with an error in a change of 0.63 eV, where 0.5 was allowed and predicting no change gives 1.03", "least_change_taken_as_resolved": "0.65 eV"}}, "failed": {"barrier for electrons": "an error in a change of 1.63 eV, against a bar of 0.50 and 1.60 for predicting no change"}}, "known_limit": "Against 12 measured cases on GaN and SiC, ten of this method's conduction edges were within about 0.8 eV, as often high as low. MgO's was about 3 eV too low, and that of an oxide of Al and Ti 1.5 eV too high. So a change in the barrier for electrons between insulators was no better than predicting none.", "caveats": ["By our own rule, a cell is partly crystallised if its cations' strongest Bragg peak is over half a perfect crystal's. Glassy ones have 0.15 to 0.4 of it, and some lie between.", "The hybrid's gaps of these glasses can miss those of real films by about 2 eV either way. Silica's is 9.9 eV against a measured 8.9 (Afanas'ev and Stesmans, 2000), and MgO's barriers on GaN are 2.3 eV for holes and 0.1 for electrons, against a measured 1.2 and 2.8 (Supardan and colleagues, 2019)."], "against_photoemission": "This very pair wasn't compared. In the check's ZrO₂ on GaN, the insulator's conduction edge over the channel's valence edge is 0.32 eV below one group's measured value, and the barrier for holes is 0.75 eV above one group's measured value. Nitrogen moves the valence edge, and this design may miss by another amount.", "quench_ps": 13.8, "partly_crystallised": false, "strongest_bragg_peak_of_the_cations": 0.246, "barriers_ev": {"electrons": 0.788, "holes": -0.069}, "r2scan_gap_at_one_k_point_ev": 1.984, "largest_force_left_ev_angstrom": 0.137, "structure_from_learned_potential": {"lattice_angstrom": [[9.567, 5.524, 0.0], [-9.567, 5.524, 0.0], [0.0, 0.0, 47.101]], "sites_fractional": [["Ga", 0.0009, 0.5, 0.5925], ["Ga", 0.1721, 0.8352, 0.597], ["Ga", 0.0007, 0.9995, 0.5883], ["Ga", 0.1642, 0.332, 0.5956], ["Ga", 0.3403, 0.6718, 0.5971], ["Ga", 0.3352, 0.1687, 0.5977], ["Ga", 0.5018, 0.5042, 0.5968], ["Ga", 0.6721, 0.8371, 0.5959], ["Ga", 0.5039, 0.0024, 0.599], ["Ga", 0.6659, 0.3336, 0.5951], ["Ga", 0.828, 0.6637, 0.5945], ["Ga", 0.8327, 0.1684, 0.593], ["N", 0.1717, 0.6683, 0.5821], ["N", 0.3362, 0.0036, 0.5833], ["N", 0.1683, 0.1674, 0.5819], ["N", 0.3329, 0.5001, 0.5836], ["N", 0.5049, 0.8379, 0.5825], ["N", 0.4992, 0.3362, 0.5829], ["N", 0.666, 0.6679, 0.5813], ["N", 0.8361, 0.0027, 0.5804], ["N", 0.6645, 0.1672, 0.5817], ["N", 0.8323, 0.4992, 0.5811], ["N", 0.0005, 0.8312, 0.5826], ["N", 0.0011, 0.3333, 0.5807], ["Ga", 0.1685, 0.6674, 0.5407], ["Ga", 0.3346, 0.0009, 0.5416], ["Ga", 0.1691, 0.1686, 0.5399], ["Ga", 0.3339, 0.501, 0.5413], ["Ga", 0.5003, 0.8345, 0.5412], ["Ga", 0.4998, 0.3339, 0.5411], ["Ga", 0.666, 0.6667, 0.5403], ["Ga", 0.8318, 0.9998, 0.5391], ["Ga", 0.665, 0.1661, 0.5405], ["Ga", 0.8325, 0.4991, 0.5399], ["Ga", 0.0004, 0.8311, 0.54], ["Ga", 0.0004, 0.3332, 0.5397], ["N", 0.0, 0.5, 0.527], ["N", 0.1667, 0.8333, 0.527], ["N", 0.0, 0.0, 0.527], ["N", 0.1667, 0.3333, 0.527], ["N", 0.3333, 0.6667, 0.527], ["N", 0.3333, 0.1667, 0.527], ["N", 0.5, 0.5, 0.527], ["N", 0.6667, 0.8333, 0.527], ["N", 0.5, 0.0, 0.527], ["N", 0.6667, 0.3333, 0.527], ["N", 0.8333, 0.6667, 0.527], ["N", 0.8333, 0.1667, 0.527], ["Ga", 0.0, 0.5, 0.4854], ["Ga", 0.1667, 0.8333, 0.4854], ["Ga", 0.0, 0.0, 0.4854], ["Ga", 0.1667, 0.3333, 0.4854], ["Ga", 0.3333, 0.6667, 0.4854], ["Ga", 0.3333, 0.1667, 0.4854], ["Ga", 0.5, 0.5, 0.4854], ["Ga", 0.6667, 0.8333, 0.4854], ["Ga", 0.5, 0.0, 0.4854], ["Ga", 0.6667, 0.3333, 0.4854], ["Ga", 0.8333, 0.6667, 0.4854], ["Ga", 0.8333, 0.1667, 0.4854], ["N", 0.1667, 0.6667, 0.4718], ["N", 0.3333, 1.0, 0.4718], ["N", 0.1667, 0.1667, 0.4718], ["N", 0.3333, 0.5, 0.4718], ["N", 0.5, 0.8333, 0.4718], ["N", 0.5, 0.3333, 0.4718], ["N", 0.6667, 0.6667, 0.4718], ["N", 0.8333, 1.0, 0.4718], ["N", 0.6667, 0.1667, 0.4718], ["N", 0.8333, 0.5, 0.4718], ["N", 0.0, 0.8333, 0.4718], ["N", 1.0, 0.3333, 0.4718], ["Ga", 0.1667, 0.6667, 0.4303], ["Ga", 0.3333, 1.0, 0.4303], ["Ga", 0.1667, 0.1667, 0.4303], ["Ga", 0.3333, 0.5, 0.4303], ["Ga", 0.5, 0.8333, 0.4303], ["Ga", 0.5, 0.3333, 0.4303], ["Ga", 0.6667, 0.6667, 0.4303], ["Ga", 0.8333, 1.0, 0.4303], ["Ga", 0.6667, 0.1667, 0.4303], ["Ga", 0.8333, 0.5, 0.4303], ["Ga", 0.0, 0.8333, 0.4303], ["Ga", 1.0, 0.3333, 0.4303], ["N", 0.0, 0.5, 0.4167], ["N", 0.1667, 0.8333, 0.4167], ["N", 0.0, 0.0, 0.4167], ["N", 0.1667, 0.3333, 0.4167], ["N", 0.3333, 0.6667, 0.4167], ["N", 0.3333, 0.1667, 0.4167], ["N", 0.5, 0.5, 0.4167], ["N", 0.6667, 0.8333, 0.4167], ["N", 0.5, 0.0, 0.4167], ["N", 0.6667, 0.3333, 0.4167], ["N", 0.8333, 0.6667, 0.4167], ["N", 0.8333, 0.1667, 0.4167], ["Ga", 0.0, 0.5, 0.3751], ["Ga", 0.1667, 0.8333, 0.3751], ["Ga", 0.0, 0.0, 0.3751], ["Ga", 0.1667, 0.3333, 0.3751], ["Ga", 0.3333, 0.6667, 0.3751], ["Ga", 0.3333, 0.1667, 0.3751], ["Ga", 0.5, 0.5, 0.3751], ["Ga", 0.6667, 0.8333, 0.3751], ["Ga", 0.5, 0.0, 0.3751], ["Ga", 0.6667, 0.3333, 0.3751], ["Ga", 0.8333, 0.6667, 0.3751], ["Ga", 0.8333, 0.1667, 0.3751], ["N", 0.1667, 0.6667, 0.3615], ["N", 0.3333, 1.0, 0.3615], ["N", 0.1667, 0.1667, 0.3615], ["N", 0.3333, 0.5, 0.3615], ["N", 0.5, 0.8333, 0.3615], ["N", 0.5, 0.3333, 0.3615], ["N", 0.6667, 0.6667, 0.3615], ["N", 0.8333, 1.0, 0.3615], ["N", 0.6667, 0.1667, 0.3615], ["N", 0.8333, 0.5, 0.3615], ["N", 0.0, 0.8333, 0.3615], ["N", 1.0, 0.3333, 0.3615], ["H", 0.3333, 1.0, 0.3399], ["H", 0.1667, 0.1667, 0.3399], ["H", 0.3333, 0.5, 0.3399], ["H", 0.5, 0.8333, 0.3399], ["H", 0.6667, 0.6667, 0.3399], ["H", 0.6667, 0.1667, 0.3399], ["H", 0.8333, 0.5, 0.3399], ["H", 0.0, 0.8333, 0.3399], ["H", 1.0, 0.3333, 0.3399], ["Ga", 0.0038, 0.5004, 0.0023], ["Ga", 0.1681, 0.834, 0.0028], ["Ga", 0.0078, 0.0015, 0.999], ["Ga", 0.1669, 0.3322, 0.0022], ["Ga", 0.3366, 0.667, 0.0024], ["Ga", 0.3383, 0.1682, 0.0004], ["Ga", 0.5001, 0.4982, 0.9977], ["Ga", 0.6781, 0.8378, 0.9995], ["Ga", 0.5016, 0.002, 0.9961], ["Ga", 0.6715, 0.3336, 0.9972], ["Ga", 0.8351, 0.667, 0.0042], ["Ga", 0.8365, 0.1669, 0.9971], ["N", 0.1704, 0.6682, 0.0145], ["N", 0.3383, 0.0014, 0.0134], ["N", 0.1715, 0.1672, 0.0138], ["N", 0.3364, 0.4995, 0.0138], ["N", 0.5069, 0.8374, 0.0117], ["N", 0.5051, 0.3343, 0.0126], ["N", 0.6646, 0.6665, 0.0135], ["N", 0.8407, 0.0038, 0.0129], ["N", 0.6677, 0.165, 0.0116], ["N", 0.8358, 0.4987, 0.0144], ["N", 0.0024, 0.8354, 0.0151], ["N", 0.9999, 0.3307, 0.0143], ["Ga", 0.1669, 0.6666, 0.056], ["Ga", 0.3354, 0.001, 0.055], ["Ga", 0.1672, 0.166, 0.0553], ["Ga", 0.3345, 0.4997, 0.0553], ["Ga", 0.502, 0.8355, 0.0544], ["Ga", 0.5015, 0.3339, 0.0544], ["Ga", 0.665, 0.6665, 0.0551], ["Ga", 0.8346, 0.0011, 0.0545], ["Ga", 0.6668, 0.1664, 0.0537], ["Ga", 0.8328, 0.4985, 0.0556], ["Ga", 0.0004, 0.8345, 0.056], ["Ga", 0.9991, 0.3319, 0.0554], ["N", 0.0, 0.5, 0.0687], ["N", 0.1667, 0.8333, 0.0687], ["N", 0.0, 0.0, 0.0687], ["N", 0.1667, 0.3333, 0.0687], ["N", 0.3333, 0.6667, 0.0687], ["N", 0.3333, 0.1667, 0.0687], ["N", 0.5, 0.5, 0.0687], ["N", 0.6667, 0.8333, 0.0687], ["N", 0.5, 0.0, 0.0687], ["N", 0.6667, 0.3333, 0.0687], ["N", 0.8333, 0.6667, 0.0687], ["N", 0.8333, 0.1667, 0.0687], ["Ga", 0.0, 0.5, 0.1103], ["Ga", 0.1667, 0.8333, 0.1103], ["Ga", 0.0, 0.0, 0.1103], ["Ga", 0.1667, 0.3333, 0.1103], ["Ga", 0.3333, 0.6667, 0.1103], ["Ga", 0.3333, 0.1667, 0.1103], ["Ga", 0.5, 0.5, 0.1103], ["Ga", 0.6667, 0.8333, 0.1103], ["Ga", 0.5, 0.0, 0.1103], ["Ga", 0.6667, 0.3333, 0.1103], ["Ga", 0.8333, 0.6667, 0.1103], ["Ga", 0.8333, 0.1667, 0.1103], ["N", 0.1667, 0.6667, 0.1239], ["N", 0.3333, 1.0, 0.1239], ["N", 0.1667, 0.1667, 0.1239], ["N", 0.3333, 0.5, 0.1239], ["N", 0.5, 0.8333, 0.1239], ["N", 0.5, 0.3333, 0.1239], ["N", 0.6667, 0.6667, 0.1239], ["N", 0.8333, 1.0, 0.1239], ["N", 0.6667, 0.1667, 0.1239], ["N", 0.8333, 0.5, 0.1239], ["N", 0.0, 0.8333, 0.1239], ["N", 1.0, 0.3333, 0.1239], ["Ga", 0.1667, 0.6667, 0.1654], ["Ga", 0.3333, 1.0, 0.1654], ["Ga", 0.1667, 0.1667, 0.1654], ["Ga", 0.3333, 0.5, 0.1654], ["Ga", 0.5, 0.8333, 0.1654], ["Ga", 0.5, 0.3333, 0.1654], ["Ga", 0.6667, 0.6667, 0.1654], ["Ga", 0.8333, 1.0, 0.1654], ["Ga", 0.6667, 0.1667, 0.1654], ["Ga", 0.8333, 0.5, 0.1654], ["Ga", 0.0, 0.8333, 0.1654], ["Ga", 1.0, 0.3333, 0.1654], ["N", 0.0, 0.5, 0.179], ["N", 0.1667, 0.8333, 0.179], ["N", 0.0, 0.0, 0.179], ["N", 0.1667, 0.3333, 0.179], ["N", 0.3333, 0.6667, 0.179], ["N", 0.3333, 0.1667, 0.179], ["N", 0.5, 0.5, 0.179], ["N", 0.6667, 0.8333, 0.179], ["N", 0.5, 0.0, 0.179], ["N", 0.6667, 0.3333, 0.179], ["N", 0.8333, 0.6667, 0.179], ["N", 0.8333, 0.1667, 0.179], ["Ga", 0.0, 0.5, 0.2206], ["Ga", 0.1667, 0.8333, 0.2206], ["Ga", 0.0, 0.0, 0.2206], ["Ga", 0.1667, 0.3333, 0.2206], ["Ga", 0.3333, 0.6667, 0.2206], ["Ga", 0.3333, 0.1667, 0.2206], ["Ga", 0.5, 0.5, 0.2206], ["Ga", 0.6667, 0.8333, 0.2206], ["Ga", 0.5, 0.0, 0.2206], ["Ga", 0.6667, 0.3333, 0.2206], ["Ga", 0.8333, 0.6667, 0.2206], ["Ga", 0.8333, 0.1667, 0.2206], ["N", 0.1667, 0.6667, 0.2342], ["N", 0.3333, 1.0, 0.2342], ["N", 0.1667, 0.1667, 0.2342], ["N", 0.3333, 0.5, 0.2342], ["N", 0.5, 0.8333, 0.2342], ["N", 0.5, 0.3333, 0.2342], ["N", 0.6667, 0.6667, 0.2342], ["N", 0.8333, 1.0, 0.2342], ["N", 0.6667, 0.1667, 0.2342], ["N", 0.8333, 0.5, 0.2342], ["N", 0.0, 0.8333, 0.2342], ["N", 1.0, 0.3333, 0.2342], ["H", 0.3333, 1.0, 0.2558], ["H", 0.1667, 0.1667, 0.2558], ["H", 0.3333, 0.5, 0.2558], ["H", 0.5, 0.8333, 0.2558], ["H", 0.6667, 0.6667, 0.2558], ["H", 0.6667, 0.1667, 0.2558], ["H", 0.8333, 0.5, 0.2558], ["H", 0.0, 0.8333, 0.2558], ["H", 1.0, 0.3333, 0.2558], ["Zr", 0.5575, 0.7184, 0.6594], ["Zr", 0.2702, 0.5677, 0.7131], ["Zr", 0.0459, 0.4342, 0.7699], ["O", 0.6261, 0.6654, 0.7588], ["Zr", 0.0296, 0.6199, 0.8872], ["O", 0.8126, 0.6348, 0.7364], ["Zr", 0.598, 0.5231, 0.7273], ["Zr", 0.8428, 0.7839, 0.768], ["Zr", 0.4336, 0.5656, 0.7807], ["O", 0.7174, 0.0493, 0.7438], ["O", 0.1574, 0.8421, 0.9633], ["O", 0.8194, 0.5004, 0.6835], ["O", 0.9902, 0.4887, 0.6319], ["O", 0.9373, 0.9548, 0.7391], ["O", 0.0081, 0.2706, 0.7399], ["N", 0.851, 0.1782, 0.9563], ["Zr", 0.0397, 0.3858, 0.6615], ["O", 0.1514, 0.6948, 0.8525], ["O", 0.3676, 0.9424, 0.6985], ["O", 0.3402, 0.6641, 0.9622], ["O", 0.8318, 0.6741, 0.965], ["O", 0.9795, 0.7679, 0.6868], ["O", 0.3174, 0.1944, 0.6357], ["N", 0.2247, 0.4595, 0.7932], ["Zr", 0.8151, 0.241, 0.7223], ["O", 0.153, 0.2057, 0.8531], ["Zr", 0.2402, 0.6263, 0.8206], ["O", 0.7794, 0.918, 0.7865], ["Zr", 0.0895, 0.0341, 0.8809], ["O", 0.3716, 0.0551, 0.7541], ["O", 0.003, 0.8638, 0.8524], ["O", 0.3771, 0.6961, 0.6366], ["O", 0.1781, 0.3398, 0.9624], ["Zr", 0.3433, 0.8503, 0.6589], ["Zr", 0.6516, 0.4781, 0.6614], ["O", 0.5539, 0.0656, 0.7958], ["Zr", 0.3055, 0.9836, 0.9381], ["O", 0.5401, 0.329, 0.7478], ["Zr", 0.8363, 0.0269, 0.6606], ["N", 0.0448, 0.4618, 0.9068], ["O", 0.9416, 0.3061, 0.8556], ["Sc", 0.6826, 0.5154, 0.9427], ["N", 0.6136, 0.1531, 0.7029], ["Sc", 0.5908, 0.9223, 0.7832], ["N", 0.169, 0.8142, 0.6365], ["N", 0.8517, 0.6158, 0.9103], ["O", 0.0303, 0.8094, 0.7821], ["Sc", 0.6724, 0.1843, 0.658], ["O", 0.5055, 0.4894, 0.9585], ["O", 0.3314, 0.1516, 0.8114], ["Zr", 0.8207, 0.7149, 0.8767], ["Sc", 0.1958, 0.5044, 0.9402], ["Zr", 0.6549, 0.5069, 0.8272], ["N", 0.8874, 0.2521, 0.7913], ["Zr", 0.8887, 0.0301, 0.936], ["O", 0.7936, 0.668, 0.8062], ["Zr", 0.0536, 0.953, 0.7067], ["O", 0.5067, 0.3538, 0.6922], ["N", 0.5083, 0.0077, 0.6395], ["N", 0.0181, 0.9981, 0.9585], ["N", 0.0539, 0.174, 0.9074], ["N", 0.468, 0.4346, 0.8053], ["Zr", 0.0176, 0.7229, 0.8213], ["O", 0.6527, 0.3286, 0.6351], ["Zr", 0.9256, 0.1099, 0.7696], ["Zr", 0.5452, 0.9387, 0.7145], ["O", 0.2708, 0.5182, 0.8549], ["Zr", 0.2404, 0.249, 0.9332], ["O", 0.2411, 0.7968, 0.8021], ["Zr", 0.9906, 0.6572, 0.6539], ["O", 0.696, 0.8619, 0.9582], ["O", 0.612, 0.5947, 0.8644], ["N", 0.4716, 0.9789, 0.9541], ["Zr", 0.9797, 0.7996, 0.9372], ["O", 0.207, 0.4011, 0.6861], ["N", 0.865, 0.5741, 0.8526], ["O", 0.3944, 0.5132, 0.7354], ["O", 0.4148, 0.7352, 0.6911], ["O", 0.0275, 0.4955, 0.9631], ["N", 0.0185, 0.5372, 0.8054], ["O", 0.3311, 0.1565, 0.9598], ["O", 0.6773, 0.9106, 0.6879], ["Zr", 0.5082, 0.8195, 0.9425], ["N", 0.4802, 0.7605, 0.9021], ["Zr", 0.4438, 0.1686, 0.7163], ["O", 0.8257, 0.1662, 0.6319], ["Zr", 0.9804, 0.6192, 0.7189], ["O", 0.4431, 0.84, 0.7512], ["N", 0.8758, 0.2315, 0.6821], ["Zr", 0.8621, 0.3565, 0.8235], ["O", 0.2604, 0.0982, 0.9059], ["O", 0.1035, 0.1516, 0.7873], ["N", 0.7064, 0.3606, 0.9573], ["O", 0.8187, 0.6311, 0.6334], ["O", 0.2488, 0.1248, 0.7021], ["Zr", 0.4919, 0.2003, 0.7877], ["Zr", 0.2442, 0.2741, 0.8139], ["O", 0.1371, 0.3131, 0.6347], ["Zr", 0.2197, 0.2251, 0.6663], ["N", 0.7145, 0.8531, 0.6347], ["Zr", 0.8678, 0.3522, 0.9397], ["O", 0.5263, 0.5353, 0.6364], ["O", 0.1403, 0.8103, 0.9099], ["N", 0.9079, 0.8897, 0.9044], ["N", 0.026, 0.0517, 0.6702], ["O", 0.6659, 0.3382, 0.8148], ["N", 0.1621, 0.6203, 0.742], ["N", 0.3002, 0.4279, 0.9088], ["O", 0.6292, 0.6245, 0.6887], ["Zr", 0.2469, 0.8375, 0.7607], ["O", 0.4537, 0.7267, 0.8048], ["Zr", 0.1048, 0.3418, 0.88], ["Zr", 0.4329, 0.587, 0.8827], ["O", 0.884, 0.4295, 0.7396], ["O", 0.1119, 0.8292, 0.7307], ["O", 0.0975, 0.5798, 0.6842]]}, "structure_after_r2scan": {"lattice_angstrom": [[9.567, 5.524, 0.0], [-9.567, 5.524, 0.0], [0.0, 0.0, 47.101]], "sites_fractional": [["Ga", 0.9984, 0.4986, 0.5929], ["Ga", 0.1683, 0.8332, 0.5974], ["Ga", 0.9986, 0.9988, 0.5892], ["Ga", 0.1617, 0.3307, 0.5959], ["Ga", 0.3366, 0.6699, 0.5969], ["Ga", 0.3321, 0.1676, 0.5982], ["Ga", 0.4986, 0.5028, 0.5967], ["Ga", 0.6684, 0.8349, 0.5964], ["Ga", 0.5003, 0.0003, 0.5991], ["Ga", 0.6631, 0.3323, 0.5954], ["Ga", 0.8246, 0.6615, 0.5947], ["Ga", 0.8308, 0.168, 0.5938], ["N", 0.1687, 0.6669, 0.582], ["N", 0.333, 0.0021, 0.5835], ["N", 0.1661, 0.1665, 0.582], ["N", 0.3301, 0.4988, 0.5833], ["N", 0.5019, 0.8361, 0.5824], ["N", 0.4966, 0.3348, 0.583], ["N", 0.6634, 0.6666, 0.5814], ["N", 0.8336, 0.0018, 0.581], ["N", 0.6626, 0.1662, 0.582], ["N", 0.8299, 0.4977, 0.5811], ["N", 0.9973, 0.8298, 0.5827], ["N", 0.999, 0.3323, 0.5808], ["Ga", 0.1681, 0.6673, 0.5408], ["Ga", 0.3342, 0.0008, 0.5419], ["Ga", 0.1687, 0.1684, 0.5402], ["Ga", 0.3334, 0.5007, 0.5413], ["Ga", 0.5001, 0.8344, 0.5413], ["Ga", 0.4994, 0.3337, 0.5413], ["Ga", 0.6657, 0.6666, 0.5405], ["Ga", 0.8317, 0.9999, 0.5396], ["Ga", 0.6647, 0.166, 0.5408], ["Ga", 0.8322, 0.499, 0.5401], ["Ga", 0.0001, 0.8312, 0.5403], ["Ga", 0.0002, 0.3331, 0.54], ["N", 0.0, 0.5, 0.527], ["N", 0.1667, 0.8333, 0.527], ["N", 0.0, 0.0, 0.527], ["N", 0.1667, 0.3333, 0.527], ["N", 0.3333, 0.6667, 0.527], ["N", 0.3333, 0.1667, 0.527], ["N", 0.5, 0.5, 0.527], ["N", 0.6667, 0.8333, 0.527], ["N", 0.5, 0.0, 0.527], ["N", 0.6667, 0.3333, 0.527], ["N", 0.8333, 0.6667, 0.527], ["N", 0.8333, 0.1667, 0.527], ["Ga", 0.0, 0.5, 0.4854], ["Ga", 0.1667, 0.8333, 0.4854], ["Ga", 0.0, 0.0, 0.4854], ["Ga", 0.1667, 0.3333, 0.4854], ["Ga", 0.3333, 0.6667, 0.4854], ["Ga", 0.3333, 0.1667, 0.4854], ["Ga", 0.5, 0.5, 0.4854], ["Ga", 0.6667, 0.8333, 0.4854], ["Ga", 0.5, 0.0, 0.4854], ["Ga", 0.6667, 0.3333, 0.4854], ["Ga", 0.8333, 0.6667, 0.4854], ["Ga", 0.8333, 0.1667, 0.4854], ["N", 0.1667, 0.6667, 0.4718], ["N", 0.3333, 1.0, 0.4718], ["N", 0.1667, 0.1667, 0.4718], ["N", 0.3333, 0.5, 0.4718], ["N", 0.5, 0.8333, 0.4718], ["N", 0.5, 0.3333, 0.4718], ["N", 0.6667, 0.6667, 0.4718], ["N", 0.8333, 1.0, 0.4718], ["N", 0.6667, 0.1667, 0.4718], ["N", 0.8333, 0.5, 0.4718], ["N", 0.0, 0.8333, 0.4718], ["N", 1.0, 0.3333, 0.4718], ["Ga", 0.1667, 0.6667, 0.4303], ["Ga", 0.3333, 1.0, 0.4303], ["Ga", 0.1667, 0.1667, 0.4303], ["Ga", 0.3333, 0.5, 0.4303], ["Ga", 0.5, 0.8333, 0.4303], ["Ga", 0.5, 0.3333, 0.4303], ["Ga", 0.6667, 0.6667, 0.4303], ["Ga", 0.8333, 1.0, 0.4303], ["Ga", 0.6667, 0.1667, 0.4303], ["Ga", 0.8333, 0.5, 0.4303], ["Ga", 0.0, 0.8333, 0.4303], ["Ga", 1.0, 0.3333, 0.4303], ["N", 0.0, 0.5, 0.4167], ["N", 0.1667, 0.8333, 0.4167], ["N", 0.0, 0.0, 0.4167], ["N", 0.1667, 0.3333, 0.4167], ["N", 0.3333, 0.6667, 0.4167], ["N", 0.3333, 0.1667, 0.4167], ["N", 0.5, 0.5, 0.4167], ["N", 0.6667, 0.8333, 0.4167], ["N", 0.5, 0.0, 0.4167], ["N", 0.6667, 0.3333, 0.4167], ["N", 0.8333, 0.6667, 0.4167], ["N", 0.8333, 0.1667, 0.4167], ["Ga", 0.0, 0.5, 0.3751], ["Ga", 0.1667, 0.8333, 0.3751], ["Ga", 0.0, 0.0, 0.3751], ["Ga", 0.1667, 0.3333, 0.3751], ["Ga", 0.3333, 0.6667, 0.3751], ["Ga", 0.3333, 0.1667, 0.3751], ["Ga", 0.5, 0.5, 0.3751], ["Ga", 0.6667, 0.8333, 0.3751], ["Ga", 0.5, 0.0, 0.3751], ["Ga", 0.6667, 0.3333, 0.3751], ["Ga", 0.8333, 0.6667, 0.3751], ["Ga", 0.8333, 0.1667, 0.3751], ["N", 0.1667, 0.6667, 0.3615], ["N", 0.3333, 1.0, 0.3615], ["N", 0.1667, 0.1667, 0.3615], ["N", 0.3333, 0.5, 0.3615], ["N", 0.5, 0.8333, 0.3615], ["N", 0.5, 0.3333, 0.3615], ["N", 0.6667, 0.6667, 0.3615], ["N", 0.8333, 1.0, 0.3615], ["N", 0.6667, 0.1667, 0.3615], ["N", 0.8333, 0.5, 0.3615], ["N", 0.0, 0.8333, 0.3615], ["N", 1.0, 0.3333, 0.3615], ["H", 0.3333, 1.0, 0.3399], ["H", 0.1667, 0.1667, 0.3399], ["H", 0.3333, 0.5, 0.3399], ["H", 0.5, 0.8333, 0.3399], ["H", 0.6667, 0.6667, 0.3399], ["H", 0.6667, 0.1667, 0.3399], ["H", 0.8333, 0.5, 0.3399], ["H", 0.0, 0.8333, 0.3399], ["H", 1.0, 0.3333, 0.3399], ["Ga", 0.0039, 0.5006, 0.0018], ["Ga", 0.1653, 0.8338, 0.0028], ["Ga", 0.005, 0.0015, 0.9984], ["Ga", 0.1663, 0.3337, 0.0012], ["Ga", 0.3326, 0.6644, 0.0044], ["Ga", 0.336, 0.1676, 0.9994], ["Ga", 0.4997, 0.5, 0.9984], ["Ga", 0.6742, 0.8355, 0.9998], ["Ga", 0.4984, 0.9997, 0.996], ["Ga", 0.6707, 0.3331, 0.9972], ["Ga", 0.8335, 0.6663, 0.004], ["Ga", 0.834, 0.166, 0.9972], ["N", 0.1675, 0.6687, 0.0151], ["N", 0.336, 0.0013, 0.0132], ["N", 0.1699, 0.1675, 0.0132], ["N", 0.3347, 0.4976, 0.0146], ["N", 0.5046, 0.8363, 0.0124], ["N", 0.503, 0.3333, 0.0123], ["N", 0.6645, 0.6668, 0.0141], ["N", 0.838, 0.0021, 0.0129], ["N", 0.6649, 0.1633, 0.0117], ["N", 0.8357, 0.4989, 0.0144], ["N", 0.0002, 0.8358, 0.015], ["N", 0.999, 0.3306, 0.0142], ["Ga", 0.1659, 0.6666, 0.0562], ["Ga", 0.3352, 0.0013, 0.0548], ["Ga", 0.1671, 0.1663, 0.0548], ["Ga", 0.3339, 0.4986, 0.0556], ["Ga", 0.5022, 0.8359, 0.0546], ["Ga", 0.5009, 0.3335, 0.0541], ["Ga", 0.6651, 0.6666, 0.0553], ["Ga", 0.8344, 0.001, 0.0544], ["Ga", 0.6664, 0.1662, 0.0536], ["Ga", 0.833, 0.4986, 0.0554], ["Ga", 1.0, 0.8346, 0.0558], ["Ga", 0.9992, 0.3319, 0.0552], ["N", 0.0, 0.5, 0.0687], ["N", 0.1667, 0.8333, 0.0687], ["N", 0.0, 0.0, 0.0687], ["N", 0.1667, 0.3333, 0.0687], ["N", 0.3333, 0.6667, 0.0687], ["N", 0.3333, 0.1667, 0.0687], ["N", 0.5, 0.5, 0.0687], ["N", 0.6667, 0.8333, 0.0687], ["N", 0.5, 0.0, 0.0687], ["N", 0.6667, 0.3333, 0.0687], ["N", 0.8333, 0.6667, 0.0687], ["N", 0.8333, 0.1667, 0.0687], ["Ga", 0.0, 0.5, 0.1103], ["Ga", 0.1667, 0.8333, 0.1103], ["Ga", 0.0, 0.0, 0.1103], ["Ga", 0.1667, 0.3333, 0.1103], ["Ga", 0.3333, 0.6667, 0.1103], ["Ga", 0.3333, 0.1667, 0.1103], ["Ga", 0.5, 0.5, 0.1103], ["Ga", 0.6667, 0.8333, 0.1103], ["Ga", 0.5, 0.0, 0.1103], ["Ga", 0.6667, 0.3333, 0.1103], ["Ga", 0.8333, 0.6667, 0.1103], ["Ga", 0.8333, 0.1667, 0.1103], ["N", 0.1667, 0.6667, 0.1239], ["N", 0.3333, 1.0, 0.1239], ["N", 0.1667, 0.1667, 0.1239], ["N", 0.3333, 0.5, 0.1239], ["N", 0.5, 0.8333, 0.1239], ["N", 0.5, 0.3333, 0.1239], ["N", 0.6667, 0.6667, 0.1239], ["N", 0.8333, 1.0, 0.1239], ["N", 0.6667, 0.1667, 0.1239], ["N", 0.8333, 0.5, 0.1239], ["N", 0.0, 0.8333, 0.1239], ["N", 1.0, 0.3333, 0.1239], ["Ga", 0.1667, 0.6667, 0.1654], ["Ga", 0.3333, 1.0, 0.1654], ["Ga", 0.1667, 0.1667, 0.1654], ["Ga", 0.3333, 0.5, 0.1654], ["Ga", 0.5, 0.8333, 0.1654], ["Ga", 0.5, 0.3333, 0.1654], ["Ga", 0.6667, 0.6667, 0.1654], ["Ga", 0.8333, 1.0, 0.1654], ["Ga", 0.6667, 0.1667, 0.1654], ["Ga", 0.8333, 0.5, 0.1654], ["Ga", 0.0, 0.8333, 0.1654], ["Ga", 1.0, 0.3333, 0.1654], ["N", 0.0, 0.5, 0.179], ["N", 0.1667, 0.8333, 0.179], ["N", 0.0, 0.0, 0.179], ["N", 0.1667, 0.3333, 0.179], ["N", 0.3333, 0.6667, 0.179], ["N", 0.3333, 0.1667, 0.179], ["N", 0.5, 0.5, 0.179], ["N", 0.6667, 0.8333, 0.179], ["N", 0.5, 0.0, 0.179], ["N", 0.6667, 0.3333, 0.179], ["N", 0.8333, 0.6667, 0.179], ["N", 0.8333, 0.1667, 0.179], ["Ga", 0.0, 0.5, 0.2206], ["Ga", 0.1667, 0.8333, 0.2206], ["Ga", 0.0, 0.0, 0.2206], ["Ga", 0.1667, 0.3333, 0.2206], ["Ga", 0.3333, 0.6667, 0.2206], ["Ga", 0.3333, 0.1667, 0.2206], ["Ga", 0.5, 0.5, 0.2206], ["Ga", 0.6667, 0.8333, 0.2206], ["Ga", 0.5, 0.0, 0.2206], ["Ga", 0.6667, 0.3333, 0.2206], ["Ga", 0.8333, 0.6667, 0.2206], ["Ga", 0.8333, 0.1667, 0.2206], ["N", 0.1667, 0.6667, 0.2342], ["N", 0.3333, 1.0, 0.2342], ["N", 0.1667, 0.1667, 0.2342], ["N", 0.3333, 0.5, 0.2342], ["N", 0.5, 0.8333, 0.2342], ["N", 0.5, 0.3333, 0.2342], ["N", 0.6667, 0.6667, 0.2342], ["N", 0.8333, 1.0, 0.2342], ["N", 0.6667, 0.1667, 0.2342], ["N", 0.8333, 0.5, 0.2342], ["N", 0.0, 0.8333, 0.2342], ["N", 1.0, 0.3333, 0.2342], ["H", 0.3333, 1.0, 0.2558], ["H", 0.1667, 0.1667, 0.2558], ["H", 0.3333, 0.5, 0.2558], ["H", 0.5, 0.8333, 0.2558], ["H", 0.6667, 0.6667, 0.2558], ["H", 0.6667, 0.1667, 0.2558], ["H", 0.8333, 0.5, 0.2558], ["H", 0.0, 0.8333, 0.2558], ["H", 1.0, 0.3333, 0.2558], ["Zr", 0.5439, 0.7116, 0.6597], ["Zr", 0.2501, 0.5582, 0.7129], ["Zr", 0.0243, 0.4184, 0.7703], ["O", 0.6056, 0.6498, 0.7594], ["Zr", 0.0176, 0.6068, 0.8872], ["O", 0.7901, 0.6192, 0.7364], ["Zr", 0.575, 0.5093, 0.7272], ["Zr", 0.8207, 0.7682, 0.7681], ["Zr", 0.4121, 0.5526, 0.7805], ["O", 0.6943, 0.0347, 0.7445], ["O", 0.1479, 0.8411, 0.9637], ["O", 0.8036, 0.4899, 0.6833], ["O", 0.9823, 0.4839, 0.6319], ["O", 0.9157, 0.9388, 0.7392], ["O", 0.9861, 0.2555, 0.7404], ["N", 0.8452, 0.1726, 0.9568], ["Zr", 0.0226, 0.3719, 0.6611], ["O", 0.1352, 0.6834, 0.8523], ["O", 0.3513, 0.9336, 0.698], ["O", 0.33, 0.655, 0.9654], ["O", 0.8267, 0.6722, 0.9651], ["O", 0.9622, 0.7576, 0.6866], ["O", 0.3082, 0.186, 0.6361], ["N", 0.2038, 0.444, 0.7929], ["Zr", 0.7942, 0.2278, 0.7229], ["O", 0.1256, 0.187, 0.8521], ["Zr", 0.2198, 0.6124, 0.8206], ["O", 0.7583, 0.9034, 0.7869], ["Zr", 0.0635, 0.0168, 0.8795], ["O", 0.3561, 0.0407, 0.7536], ["O", 0.9813, 0.8439, 0.8526], ["O", 0.3674, 0.6913, 0.6362], ["O", 0.1795, 0.3417, 0.9618], ["Zr", 0.3334, 0.8456, 0.6584], ["Zr", 0.6372, 0.471, 0.6613], ["O", 0.531, 0.0481, 0.7968], ["Zr", 0.2944, 0.9718, 0.9375], ["O", 0.517, 0.3162, 0.7478], ["Zr", 0.8219, 0.0194, 0.6614], ["N", 0.0354, 0.4509, 0.9067], ["O", 0.9054, 0.284, 0.8574], ["Sc", 0.6772, 0.5106, 0.9427], ["N", 0.5968, 0.1428, 0.703], ["Sc", 0.5693, 0.9072, 0.7831], ["N", 0.158, 0.8078, 0.6368], ["N", 0.8429, 0.6022, 0.9109], ["O", 0.0087, 0.7896, 0.7815], ["Sc", 0.6615, 0.1798, 0.6586], ["O", 0.5132, 0.5054, 0.9597], ["O", 0.3128, 0.1398, 0.8114], ["Zr", 0.8026, 0.6941, 0.8767], ["Sc", 0.2096, 0.5097, 0.9366], ["Zr", 0.6329, 0.4929, 0.827], ["N", 0.8677, 0.2367, 0.7922], ["Zr", 0.8689, 0.0167, 0.9361], ["O", 0.7739, 0.6556, 0.8067], ["Zr", 0.036, 0.9417, 0.7069], ["O", 0.4903, 0.3428, 0.6916], ["N", 0.5013, 0.0023, 0.6395], ["N", 0.0132, 0.0022, 0.9577], ["N", 0.0227, 0.1533, 0.9064], ["N", 0.4455, 0.4235, 0.8064], ["Zr", 0.997, 0.7052, 0.8209], ["O", 0.6417, 0.3227, 0.635], ["Zr", 0.9039, 0.0943, 0.7698], ["Zr", 0.5256, 0.9263, 0.7148], ["O", 0.2439, 0.496, 0.8545], ["Zr", 0.2047, 0.2186, 0.9336], ["O", 0.2179, 0.7801, 0.802], ["Zr", 0.9788, 0.6498, 0.6542], ["O", 0.6819, 0.8527, 0.9587], ["O", 0.5929, 0.5796, 0.8658], ["N", 0.4592, 0.9661, 0.9546], ["Zr", 0.9691, 0.7901, 0.9362], ["O", 0.1877, 0.3887, 0.6865], ["N", 0.8441, 0.554, 0.8527], ["O", 0.3754, 0.5038, 0.7349], ["O", 0.3975, 0.7256, 0.6909], ["O", 0.03, 0.4942, 0.9631], ["N", 0.0, 0.5194, 0.8063], ["O", 0.3211, 0.1478, 0.9589], ["O", 0.6608, 0.9014, 0.6884], ["Zr", 0.488, 0.8008, 0.9441], ["N", 0.3989, 0.6937, 0.9086], ["Zr", 0.4257, 0.1576, 0.7161], ["O", 0.8257, 0.1693, 0.6326], ["Zr", 0.9583, 0.6052, 0.7191], ["O", 0.4216, 0.8229, 0.751], ["N", 0.8575, 0.2212, 0.6828], ["Zr", 0.8373, 0.3404, 0.824], ["O", 0.2282, 0.0724, 0.9056], ["O", 0.083, 0.1338, 0.7865], ["N", 0.7065, 0.3597, 0.9578], ["O", 0.8085, 0.6242, 0.6333], ["O", 0.2303, 0.1151, 0.7027], ["Zr", 0.4712, 0.1835, 0.7875], ["Zr", 0.2214, 0.2589, 0.8132], ["O", 0.1321, 0.3096, 0.6347], ["Zr", 0.2093, 0.2185, 0.6666], ["N", 0.7028, 0.8487, 0.6352], ["Zr", 0.871, 0.3522, 0.9404], ["O", 0.5157, 0.5308, 0.6361], ["O", 0.1279, 0.7919, 0.9109], ["N", 0.8856, 0.8703, 0.9047], ["N", 0.0125, 0.0463, 0.6702], ["O", 0.6437, 0.3247, 0.8143], ["N", 0.1401, 0.6071, 0.7424], ["N", 0.2778, 0.3941, 0.907], ["O", 0.6113, 0.6136, 0.6886], ["Zr", 0.2237, 0.8213, 0.7605], ["O", 0.4324, 0.712, 0.8051], ["Zr", 0.0757, 0.32, 0.8789], ["Zr", 0.4025, 0.5556, 0.8823], ["O", 0.8627, 0.4158, 0.7401], ["O", 0.0918, 0.8171, 0.7305], ["O", 0.0789, 0.566, 0.6846]]}, "definitions": "The barrier for holes is the channel's valence edge less the insulator's, and that for electrons is the insulator's conduction edge less the channel's. By our own rule, the glass's valence edge passes over one filled level for every 20 anions, which in oxides usually puts it 0.2 to 0.7 eV under the highest, and with nitrogen can put it further. Its conduction edge passes over up to as many empty levels that are spread over fewer than ten atoms.", "run_times": ["r²SCAN and HSE06 on the channel's crystal (4 atoms): 11 s on 16 vCPUs (Intel Xeon).", "melt, quench and vibrations of the glass with PET-MAD, 6 runs (105 atoms): 1,073 to 1,722 s each on 4 vCPUs (AMD EPYC, Intel Xeon).", "r²SCAN relaxation of the glass in the DFT code, 6 runs (105 atoms): 240 to 597 s each on 16 vCPUs (Intel Xeon).", "levels of the glass in the DFT code, once with HSE06 and twice with dielectric-dependent PBE0, 6 runs (105 atoms): 336 to 486 s each on 16 vCPUs (Intel Xeon).", "melt and quench of the insulator on the channel with PET-MAD, 10 runs (284 atoms): 805 to 1,243 s each on 16 vCPUs (AMD EPYC, Intel Xeon).", "r²SCAN relaxation of the stack in the DFT code, 10 runs (374 atoms): 379 to 1,194 s each on 16 vCPUs (Intel Xeon)."]}